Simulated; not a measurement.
{"formula": "Gd6CrSi2S14", "space_group": "P1", "property": "band gap", "method": {"name": "HSE06, without phonons or spin–orbit coupling", "program": "dft", "known_error": "In our tests on 44 magnetic insulators of 3d metals, HSE06 missed the measured gap, mostly an edge of absorption, by 0.7 eV on average, and was usually too wide."}, "notes": ["Whether the gap is direct is judged in the zone of the magnetic cell, which is twice as large as the crystal's primitive cell and folds its bands.", "HSE06 can open a false gap in a magnetic chalcogenide, pnictide or intermetallic compound of V, Cr, Fe, Co or Ni that is really a metal, or make a real gap far too wide: in one of our tests three times the measured one.", "HSE06 with spin–orbit coupling isn't set up here for magnets.", "The remaining notes are on the crystal's structure and ground state.", "r²SCAN can choose the wrong magnetic order, or give one to a crystal that really has none."], "caution": "The crystal's structure or ground state is in some doubt; see the notes after the results.", "structure": {"cell": {"a": 5.679, "b": 9.876, "c": 9.969, "alpha": 119.41, "beta": 90.36, "gamma": 90.02}, "sites": [["Gd", "1a", 0, 0, 0], ["Gd", "1a", 0.0018, 0.5193, 0.1018], ["Gd", "1a", 0.0045, 0.41, 0.5095], ["Gd", "1a", 0.5039, 0.2888, 0.7445], ["Gd", "1a", 0.5055, 0.8745, 0.2325], ["Gd", "1a", 0.5072, 0.7675, 0.6424], ["Cr", "1a", 0.23, 0.6428, 0.8695], ["Si", "1a", 0.0946, 0.9754, 0.5389], ["Si", "1a", 0.5874, 0.3118, 0.2038], ["S", "1a", 0.2189, 0.3091, 0.2021], ["S", "1a", 0.2398, 0.1219, 0.4591], ["S", "1a", 0.2399, 0.7502, 0.3965], ["S", "1a", 0.2409, 0.0559, 0.7627], ["S", "1a", 0.4628, 0.8838, 0.9602], ["S", "1a", 0.4636, 0.5569, 0.0249], ["S", "1a", 0.4798, 0.4786, 0.6141], ["S", "1a", 0.7258, 0.978, 0.5417], ["S", "1a", 0.7321, 0.2314, 0.98], ["S", "1a", 0.7346, 0.1636, 0.2811], ["S", "1a", 0.735, 0.5372, 0.3465], ["S", "1a", 0.98, 0.8091, 0.1286], ["S", "1a", 0.9964, 0.7269, 0.7141], ["S", "1a", 0.9986, 0.4016, 0.786]], "relaxed_in": "r²SCAN", "starting_structure": "a guess, made by putting other elements into another crystal's structure, and relaxing or resizing it with learned potentials"}, "values": {"band_gap_eV": 1.65, "gap_type": "indirect", "least_direct_gap_eV": 1.69, "band_gap_with_spin_orbit_eV": null}, "ground_state": {"method": "r²SCAN", "program": "dft", "energy_above_hull_meV_per_atom": 0, "band_gap_eV": 0.55, "magnetic_order": "antiferromagnetic"}, "notes_on_the_results": {"notes": ["The remaining notes are on the crystal's structure and ground state.", "The crystal's relaxation began in space group P3 with 23 atoms in the primitive cell, and didn't keep that symmetry."]}, "run_times": {"this_property": ["HSE06 single point with band energies (46 atoms, 8 k-points, bands at 7 k-points, spin-polarised): 8.1 min on 32 vCPUs (Intel Xeon)."]}}